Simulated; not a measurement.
{"formula": "MgAl2SiN4", "space_group": "I-42m", "property": "dielectric response", "method": {"name": "r²SCAN perturbation theory, at 0 K", "program": "dft", "known_error": "In our tests against measurements, in r²SCAN, electronic permittivities of main-group and closed-shell compounds were typically 4% too high (65 crystals), and static ones under 20 were 4% off (85, mostly measured at room temperature)."}, "notes": ["The indices and the reflectance, at normal incidence, hold well below the gap and above the vibrations, and the polarisability is by Clausius and Mossotti's relation. A single permittivity is a mean over directions, and the single index and the reflectance follow from the mean electronic permittivity. The principal indices are listed lowest first, and the birefringence is their spread.", "Tensors have x along a and y in the plane of a and b, and a Born tensor is that of the atom at its site's listed position, with a row for each direction of the field.", "The listed frequencies are harmonic, at Γ and transverse, with each degenerate set given once. Stability away from Γ wasn't calculated.", "The static permittivity is for a cell that keeps its shape, so it leaves out any part from a piezoelectric strain.", "The remaining notes are on the crystal's structure and ground state.", "The gap in r²SCAN is typically 20 to 30% too narrow, by our tests."], "values": {"static_permittivity": 8.08, "electronic_permittivity": 4.22, "ionic_permittivity": 3.86, "refractive_index": 2.05, "principal_refractive_indices": [2.042, 2.042, 2.079], "birefringence": 0.036, "reflectance_below_the_gap": 0.119, "electronic_polarisability_Å3_per_formula_unit": 10.4, "static_permittivity_tensor": [[7.81, 0, 0], [0, 7.81, 0], [0, 0, 8.63]], "electronic_permittivity_tensor": [[4.17, 0, 0], [0, 4.17, 0], [0, 0, 4.32]], "born_charges_e": [{"site": "Mg", "mean": 1.93, "tensor": [[1.94, 0, 0], [0, 1.94, 0], [0, 0, 1.92]]}, {"site": "Al", "mean": 2.59, "tensor": [[2.62, 0.16, 0], [-0.16, 2.62, 0], [0, 0, 2.53]]}, {"site": "Si", "mean": 3.01, "tensor": [[2.82, 0, 0], [0, 2.82, 0], [0, 0, 3.38]]}, {"site": "N", "mean": -2.53, "tensor": [[-2.5, 0, 0.34], [0, -2.5, 0.34], [0.32, 0.32, -2.59]]}], "infrared_active_frequencies_cm-1": [338, 345, 437, 489, 584, 585, 615, 679, 791, 812], "permittivity_that_each_adds": [0.0, 0.12, 0.04, 0.51, 0.0, 0.33, 0.66, 1.34, 0.54, 0.32], "other_optical_frequencies_cm-1": [379, 614, 646, 707, 811], "highest_polar_longitudinal_frequency_cm-1": 964}, "structure": {"cell": {"a": 4.466, "c": 8.417}, "sites": [["Mg", "2a", 0, 0, 0], ["Al", "4d", 0, 0.5, 0.25], ["Si", "2b", 0, 0, 0.5], ["N", "8i", 0.2211, 0.2211, 0.3737]], "relaxed_in": "r²SCAN", "starting_structure": "a calculated one from the Alexandria database"}, "ground_state": {"method": "r²SCAN", "program": "dft", "energy_above_hull_meV_per_atom": 43, "magnetic_order": "none"}, "notes_on_the_results": {"notes": ["Of the 3.86 that the ions add to the mean permittivity, 1.34 comes from the vibration at 679 cm⁻¹ (kinetic energy 71% N and 20% Al), 0.66 from that at 615 cm⁻¹ (65% N and 28% Si) and 0.54 from that at 791 cm⁻¹ (75% N and 25% Si). The lowest vibration that adds 0.1 or more is at 345 cm⁻¹ (76% Mg and 15% Si), and adds 0.12. The polar vibrations' mean frequency, weighted by what each adds and taken over inverse squares, is 611 cm⁻¹.", "The lowest optical vibration's kinetic energy is 49% Mg, 28% Al and 21% N, and the highest one's 78% N and 22% Si."]}, "run_times": {"this_property": ["r²SCAN DFPT Γ-point phonons, permittivity and Born charges with their ground state (8 atoms, 5×5×5 k-mesh, further k-points of its own for the field's response): 16 s on 4 vCPUs (Intel Xeon 6975P-C)."]}}